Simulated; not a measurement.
{"material": "amorphous SiO₂/largely crystalline HfO₂ with an oxide layer of 75% Zr and 25% Mg", "family": "dipole layers between amorphous silica and largely crystalline hafnia", "design": {"dopant": "Mg", "codopant": "Zr", "share": 75}, "added_cations_1e14_per_cm2": {"Mg": 1.81, "Zr": 5.44}, "method": "Learned potentials made this structure. NEP89 quenched the two films, and PET-MAD relaxed them, and then, with every mass set to 25 u, melted the middle of the stack at 5000 K, held it at 3200 K for 4.5 ps, cooled it to 1400 K in 9 ps and then to 100 K, and relaxed it. r²SCAN at 500 eV (PAW, Γ point, dipole correction) then relaxed it for up to 12 steps, towards 0.12 eV/Å. Atoms tagged 0 stayed where the potentials put them, and those tagged 2 moved as one body. The undoped stacks' and crystalline oxides' values were calculated beforehand in the DFT code, with the same PAW files. A threshold shift is the vacuum step of a blank, which is the same stack with a layer of HfO₂, less this stack's.", "check_against_measurements": "This method missed its check: for six elements, differences between mean shifts were 0.32 V off, where 0.25 was allowed and predicting no change gives 0.44. That supports a large change's direction, and not its size. The other quantities are unchecked. No measured shift was compared for Zr.", "limits": "There is no silicon channel, gate metal or fixed charge, and the layer was put at the interface by hand. The potentials have no explicit long-range electrostatics. PET-MAD's energies favour large dipoles more than r²SCAN's do, so it probably exaggerates differences between layers. The slab's free faces can set its gap. The melt's height is fixed by an assumed volume for each oxide, which the added thickness mostly repeats.", "note": "This is one small glass. Its step scatters from glass to glass by 0.6 to 1.2 V, depending on the layer, so only the mean of many is a prediction. A state's shares are as the DFT code divides it among the atoms, and another division would give other shares.", "zero_of_the_shifts": "The blank only adds HfO₂ to HfO₂, which should shift nothing, yet its vacuum step lies 0.26 ± 0.05 V from that of the stack with no layer, for an unknown cause. So the zero of these shifts is unsure by about that much, and those from the blank were mostly more negative than the measured ones. This layer's mean shift is negative from the blank and positive from the stack with no layer, so the calculation doesn't show which way it moves a threshold.", "threshold_shift_of_all_cells_V": {"mean": -0.092, "standard_error": 0.061, "cells": 128, "mean_from_the_stack_with_no_layer": 0.173}, "r2SCAN": {"vacuum_step_hafnia_less_silica_eV": -0.941, "slab_gap_eV": 3.506, "highest_filled_state_shares": {"O": 0.96, "Si": 0.0, "Hf": 0.04, "Zr": 0.0, "Mg": 0.0}, "lowest_empty_state_shares": {"O": 0.33, "Si": 0.01, "Hf": 0.17, "Zr": 0.49, "Mg": 0.0}, "threshold_shift_V": -0.058, "largest_force_left_eV_per_angstrom": 0.06, "dopants": {"Mg": {"effective_coordination_number": 4.29, "oxygen_bond_angstrom": 2.024, "share_of_its_oxygens_on_Si": 0.56, "share_of_its_oxygens_on_Hf": 0.56}, "Zr": {"effective_coordination_number": 5.31, "oxygen_bond_angstrom": 2.087, "share_of_its_oxygens_on_Si": 0.28, "share_of_its_oxygens_on_Hf": 0.76}}, "Si_O_Si_bridges": 43, "oxygens_on_one_Si": 10, "O_O_bonds": 0}, "structure_from_the_learned_potentials": {"cell_angstrom": [10.5, 10.5, 29.0], "elements": "O O Si Si Si Si O Si O O O Si O O O O O O O O Si Si Si Si O O O O O O O Si O O O O O O Si O Si O O O Si Si Si Si O O Si Si Si O O O Si O O O O O O Si Si Si O O O O O O Hf O O O Hf O Hf O O Hf Hf O Hf O O O O Hf O Hf Hf O O O O O O O O O O O O O O O O Hf O O Hf Hf O Hf O O O O Hf Hf Hf O Hf Hf Hf Hf O O O O O O Hf O O O O Hf Hf O O Hf O O O Zr O O O O Zr O O O Mg Zr O O Zr Zr O Mg O Zr", "tags": "0100001111100111010100100100001000100110110110111110111110110001001100001121112222212221222111221122212121111112122221121212122112112221121121211111111111111111111111", "positions_angstrom": [[1.488, 1.186, 6.951], [3.731, 1.523, 9.858], [5.208, 3.607, 6.295], [2.001, 6.512, 8.516], [0.108, 1.765, 7.646], [2.524, 10.424, 6.725], [9.85, 1.125, 11.913], [6.072, 1.978, 15.215], [3.926, 3.333, 11.862], [10.192, 5.998, 13.603], [7.755, 5.227, 14.216], [10.142, 4.735, 7.945], [2.964, 9.984, 8.244], [10.063, 8.348, 9.696], [4.656, 9.587, 10.24], [7.348, 1.959, 14.239], [0.076, 7.246, 5.152], [10.265, 7.516, 15.984], [6.92, 10.474, 6.164], [2.795, 9.308, 15.84], [5.449, 0.636, 6.498], [6.545, 5.991, 6.437], [4.19, 4.954, 11.595], [3.738, 6.014, 6.16], [5.057, 3.62, 7.912], [6.832, 4.38, 10.048], [7.717, 6.801, 5.681], [5.443, 2.107, 5.818], [2.614, 6.814, 5.327], [1.752, 9.341, 5.793], [2.081, 7.482, 9.816], [5.653, 4.68, 8.975], [9.348, 0.839, 7.136], [1.266, 7.563, 7.52], [8.044, 9.244, 11.092], [9.539, 5.99, 7.125], [3.376, 6.123, 7.745], [3.524, 8.43, 12.337], [8.132, 5.36, 10.143], [9.103, 8.836, 6.266], [4.483, 9.626, 11.853], [0.188, 1.609, 9.289], [10.342, 3.314, 7.165], [8.03, 9.75, 13.869], [8.66, 5.96, 13.102], [9.23, 7.217, 6.081], [3.357, 1.901, 11.398], [7.458, 8.919, 12.574], [4.427, 5.096, 9.968], [9.174, 4.566, 9.204], [0.558, 1.066, 10.805], [4.172, 0.146, 9.123], [2.443, 7.239, 12.541], [8.688, 5.284, 11.65], [7.934, 6.964, 9.784], [1.012, 7.837, 12.017], [0.951, 8.466, 10.511], [7.96, 9.428, 8.361], [1.74, 1.966, 11.472], [1.219, 10.062, 10.634], [6.523, 4.466, 5.869], [3.907, 4.44, 5.732], [3.986, 0.092, 5.978], [8.445, 8.513, 9.674], [1.427, 7.761, 5.903], [8.323, 10.082, 6.934], [5.319, 5.567, 12.501], [2.79, 5.789, 11.91], [5.176, 6.732, 5.97], [1.083, 5.178, 8.556], [6.45, 5.825, 8.087], [5.37, 0.556, 8.117], [7.494, 3.768, 19.776], [5.801, 8.009, 19.981], [7.559, 4.243, 22.026], [1.738, 1.301, 16.406], [3.909, 7.525, 15.882], [0.871, 4.433, 18.224], [7.56, 8.024, 23.405], [0.564, 6.778, 21.824], [4.059, 4.249, 22.036], [5.81, 5.36, 22.309], [4.058, 8.027, 23.411], [5.495, 0.075, 20.218], [5.81, 0.116, 22.318], [0.56, 4.248, 22.035], [9.309, 1.478, 23.798], [5.83, 5.159, 20.092], [2.308, 1.483, 23.805], [4.059, 2.779, 23.429], [5.81, 1.48, 23.796], [0.739, 8.899, 19.865], [9.168, 0.461, 18.348], [6.292, 3.359, 16.084], [2.31, 9.175, 23.842], [2.309, 3.928, 23.848], [4.414, 2.137, 14.989], [4.504, 7.332, 17.787], [9.306, 3.924, 23.847], [0.562, 9.502, 22.026], [4.052, 1.53, 21.842], [0.116, 7.017, 18.846], [2.308, 6.733, 23.789], [2.281, 4.896, 20.275], [7.558, 1.526, 21.84], [10.418, 2.102, 18.397], [4.302, 2.24, 17.662], [5.76, 8.141, 15.268], [9.36, 4.188, 20.306], [0.6, 2.983, 16.647], [5.985, 0.549, 16.066], [4.047, 6.778, 21.825], [4.145, 3.919, 16.251], [0.561, 8.025, 23.41], [5.812, 9.171, 23.837], [2.31, 0.121, 22.323], [7.56, 9.498, 22.019], [2.489, 7.742, 19.59], [9.799, 2.441, 15.199], [4.058, 9.502, 22.026], [4.114, 9.084, 19.746], [0.559, 2.778, 23.43], [3.945, 3.535, 19.804], [9.311, 6.728, 23.777], [0.708, 3.32, 19.945], [9.309, 5.359, 22.309], [2.309, 5.365, 22.314], [6.147, 6.678, 18.714], [4.296, 10.127, 18.008], [5.812, 3.925, 23.848], [9.84, 4.849, 16.218], [9.129, 10.281, 16.28], [5.808, 6.731, 23.776], [0.561, 1.53, 21.843], [7.559, 2.776, 23.426], [2.288, 10.11, 20.249], [2.431, 2.37, 19.757], [9.308, 9.169, 23.835], [9.54, 10.169, 20.129], [9.298, 6.344, 17.524], [9.311, 0.115, 22.318], [4.662, 5.646, 15.444], [7.558, 6.772, 21.822], [2.136, 6.075, 18.576], [7.762, 7.365, 12.984], [7.298, 10.071, 18.05], [0.371, 10.266, 14.281], [7.275, 9.299, 16.154], [2.088, 4.097, 15.689], [5.893, 9.282, 12.547], [7.656, 7.554, 17.322], [3.956, 0.621, 12.273], [0.917, 5.899, 15.137], [3.772, 4.731, 18.115], [7.808, 2.062, 18.622], [2.143, 6.674, 16.677], [8.198, 3.69, 15.252], [5.901, 1.058, 18.583], [5.733, 2.665, 19.882], [2.395, 7.036, 14.177], [3.582, 0.655, 16.402], [9.335, 0.9, 13.851], [0.442, 9.71, 18.032], [6.066, 6.242, 14.085], [7.768, 5.237, 18.378], [0.651, 9.395, 15.997]]}, "structure_after_r2SCAN": {"cell_angstrom": [10.5, 10.5, 29.0], "elements": "O O Si Si Si Si O Si O O O Si O O O O O O O O Si Si Si Si O O O O O O O Si O O O O O O Si O Si O O O Si Si Si Si O O Si Si Si O O O Si O O O O O O Si Si Si O O O O O O Hf O O O Hf O Hf O O Hf Hf O Hf O O O O Hf O Hf Hf O O O O O O O O O O O O O O O O Hf O O Hf Hf O Hf O O O O Hf Hf Hf O Hf Hf Hf Hf O O O O O O Hf O O O O Hf Hf O O Hf O O O Zr O O O O Zr O O O Mg Zr O O Zr Zr O Mg O Zr", "tags": "0100001111100111010100100100001000100110110110111110111110110001001100001121112222212221222111221122212121111112122221121212122112112221121121211111111111111111111111", "positions_angstrom": [[1.488, 1.186, 6.951], [3.728, 1.516, 9.857], [5.208, 3.607, 6.295], [2.001, 6.512, 8.516], [0.108, 1.765, 7.646], [2.524, 10.424, 6.725], [9.843, 1.084, 11.837], [6.127, 1.887, 15.048], [3.938, 3.312, 11.85], [10.225, 5.953, 13.5], [7.797, 5.182, 14.185], [10.142, 4.735, 7.945], [2.964, 9.984, 8.244], [10.066, 8.356, 9.661], [4.687, 9.579, 10.211], [7.406, 1.884, 14.082], [0.076, 7.246, 5.152], [10.327, 7.406, 15.846], [6.92, 10.474, 6.164], [2.849, 9.217, 15.682], [5.449, 0.636, 6.498], [6.545, 5.991, 6.437], [4.172, 4.93, 11.564], [3.738, 6.014, 6.16], [5.057, 3.62, 7.912], [6.826, 4.353, 10.034], [7.717, 6.801, 5.681], [5.443, 2.107, 5.818], [2.614, 6.814, 5.327], [1.752, 9.341, 5.793], [2.104, 7.499, 9.797], [5.653, 4.68, 8.975], [9.348, 0.839, 7.136], [1.266, 7.563, 7.52], [8.024, 9.213, 11.06], [9.539, 5.99, 7.125], [3.376, 6.123, 7.745], [3.507, 8.398, 12.246], [8.125, 5.331, 10.122], [9.103, 8.836, 6.266], [4.481, 9.595, 11.816], [0.209, 1.626, 9.277], [10.342, 3.314, 7.165], [8.052, 9.66, 13.808], [8.684, 5.91, 13.054], [9.23, 7.217, 6.081], [3.358, 1.879, 11.398], [7.44, 8.853, 12.526], [4.418, 5.084, 9.948], [9.165, 4.543, 9.186], [0.578, 1.059, 10.776], [4.172, 0.146, 9.123], [2.428, 7.211, 12.451], [8.682, 5.21, 11.619], [7.954, 6.939, 9.771], [0.989, 7.82, 11.962], [0.955, 8.475, 10.47], [7.96, 9.428, 8.361], [1.743, 1.95, 11.482], [1.243, 10.063, 10.591], [6.523, 4.466, 5.869], [3.907, 4.44, 5.732], [3.986, 0.092, 5.978], [8.448, 8.493, 9.649], [1.427, 7.761, 5.903], [8.323, 10.082, 6.934], [5.293, 5.572, 12.453], [2.754, 5.748, 11.837], [5.176, 6.732, 5.97], [1.083, 5.178, 8.556], [6.45, 5.825, 8.087], [5.37, 0.556, 8.117], [7.606, 3.64, 19.57], [5.933, 7.849, 19.753], [7.684, 4.087, 21.816], [1.812, 1.184, 16.236], [3.946, 7.442, 15.756], [1.032, 4.27, 18.037], [7.685, 7.868, 23.195], [0.689, 6.621, 21.614], [4.184, 4.093, 21.826], [5.935, 5.204, 22.1], [4.182, 7.871, 23.201], [5.606, -0.087, 20.006], [5.935, -0.04, 22.108], [0.684, 4.092, 21.826], [9.434, 1.322, 23.588], [5.943, 5.015, 19.896], [2.433, 1.327, 23.596], [4.184, 2.623, 23.219], [5.934, 1.324, 23.586], [0.851, 8.771, 19.682], [9.266, 0.328, 18.172], [6.339, 3.258, 15.938], [2.434, 9.019, 23.632], [2.434, 3.772, 23.639], [4.477, 2.03, 14.815], [4.495, 7.248, 17.673], [9.431, 3.767, 23.637], [0.687, 9.346, 21.816], [4.177, 1.374, 21.633], [0.209, 6.876, 18.673], [2.433, 6.577, 23.579], [2.403, 4.756, 20.081], [7.683, 1.369, 21.63], [10.516, 1.964, 18.233], [4.372, 2.124, 17.495], [5.8, 8.053, 15.155], [9.476, 4.09, 20.08], [0.695, 2.854, 16.495], [6.069, 0.469, 15.914], [4.172, 6.622, 21.615], [4.205, 3.82, 16.093], [0.686, 7.869, 23.2], [5.936, 9.015, 23.627], [2.434, -0.035, 22.113], [7.684, 9.342, 21.809], [2.574, 7.604, 19.458], [9.846, 2.354, 15.079], [4.182, 9.346, 21.816], [4.228, 8.926, 19.529], [0.684, 2.622, 23.22], [4.061, 3.386, 19.629], [9.435, 6.572, 23.568], [0.818, 3.173, 19.759], [9.434, 5.203, 22.1], [2.434, 5.209, 22.104], [6.195, 6.516, 18.486], [4.404, 10.001, 17.803], [5.937, 3.769, 23.638], [9.941, 4.746, 16.088], [9.221, 10.186, 16.117], [5.932, 6.575, 23.566], [0.686, 1.374, 21.633], [7.684, 2.62, 23.216], [2.411, 9.976, 20.035], [2.541, 2.238, 19.588], [9.433, 9.012, 23.626], [9.64, 10.036, 19.946], [9.364, 6.255, 17.356], [9.436, -0.041, 22.109], [4.705, 5.568, 15.335], [7.682, 6.616, 21.612], [2.235, 5.954, 18.421], [7.759, 7.298, 12.912], [7.396, 9.95, 17.883], [0.436, 10.186, 14.118], [7.345, 9.201, 16.003], [2.164, 3.978, 15.505], [5.88, 9.236, 12.526], [7.702, 7.432, 17.139], [3.952, 0.583, 12.251], [0.991, 5.769, 15.0], [3.91, 4.627, 17.947], [7.914, 1.944, 18.412], [2.191, 6.55, 16.523], [8.249, 3.609, 15.175], [5.999, 0.936, 18.396], [5.851, 2.525, 19.698], [2.413, 6.996, 14.076], [3.665, 0.557, 16.233], [9.379, 0.818, 13.773], [0.53, 9.572, 17.85], [6.108, 6.187, 14.021], [7.845, 5.089, 18.148], [0.728, 9.278, 15.816]]}, "run_times": ["melt and quench of 2 cells with the learned potential PET-MAD, 64 runs (166 atoms): 2,265 to 5,915 s each on 4 vCPUs (AMD EPYC, Intel Xeon).", "r²SCAN relaxation, 128 runs (166 atoms): 116 to 1,186 s each on 16 vCPUs (AMD EPYC, Intel Xeon).", "HSE06 single point, 4 runs (166 atoms): 663 to 795 s each on 16 vCPUs (AMD EPYC, Intel Xeon)."]}